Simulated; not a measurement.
{"formula": "Eu4AmO(BO3)3", "space_group": "Cm", "property": "vacancy", "of": {"defect": "B vacancy", "charge": 0}, "method": {"name": "r²SCAN supercell, relaxed in a fixed cell", "program": "dft", "known_error": "In 25 pure metals the vacancy's energy was 0.3 eV from the measured one on average and up to 1.1 eV off; no alloy or metallic compound was checked, and of magnetic compounds only two oxides, whose O vacancies were 0.3 and 0.9 eV too high."}, "notes": ["An element's sites are numbered in the order in which the structure lists them.", "The values leave out spin–orbit coupling.", "The remaining notes are on the crystal's structure and ground state.", "Nearly all the compounds of Am from which the hull is built are copies of like elements' compounds, so a missing competing phase is likelier than usual.", "r²SCAN can make the volume of a compound of divalent Eu 5% too small.", "A partly filled 5f shell has several states in r²SCAN, and a calculation can end in one that is up to 0.1 eV per atom above the lowest, with another gap and another ranking of the magnetic orders. In our tests against measurement, r²SCAN bound trivalent americium too weakly, by about 0.8 eV for each Am atom, and tetravalent by 0.4. So it can make americium divalent where it really isn't.", "The ground state's moments on americium are the spins alone, without the orbital moments that spin–orbit coupling brings. In trivalent americium, the usual kind, the orbital moment cancels the spin, so americium may really have no moment.", "r²SCAN can give a metal moments that are too large, or that the real one lacks, and can choose the wrong order."], "caution": "The crystal's structure or ground state is in some doubt; see the notes after the results.", "values": {"formation_energy_with_its_atom_put_in_its_element_eV": null, "element_as": null, "change_of_net_moment_muB": null}, "structure": {"cell": {"a": 8.395, "b": 16.546, "c": 3.759, "beta": 101.45}, "sites": [["Eu", "4b", 0, 0.1123, 0], ["Eu", "4b", 0.1072, 0.3231, 0.3204], ["Am", "2a", 0.353, 0, 0.6697], ["B", "2a", 0.7325, 0, 0.3741], ["B", "4b", 0.2972, 0.1977, 0.7492], ["O", "2a", 0.1775, 0, 0.085], ["O", "2a", 0.5654, 0, 0.2883], ["O", "4b", 0.1444, 0.1779, 0.5556], ["O", "4b", 0.3177, 0.4277, 0.4178], ["O", "4b", 0.3168, 0.2685, 0.9455], ["O", "4b", 0.4287, 0.1473, 0.7432]], "relaxed_in": "r²SCAN", "starting_structure": "a guess, made by putting other elements into another crystal's structure, with its cell estimated from like compounds, by learned potentials and a fit to DFT's volumes"}, "ground_state": {"method": "r²SCAN", "program": "dft", "energy_above_hull_meV_per_atom": 2, "magnetic_order": "ferromagnetic", "kind_of_order_is_decided_in_this_method": false}, "notes_on_the_results": {"notes": ["Its energy isn't settled. Its run on the final, finer k-points didn't finish, which leaves only its energy on the relaxation's. It changes the moments of atoms over 5.0 Å away by up to 13.1 μB, so the supercell has left the crystal's magnetic state. In a supercell of 54 atoms that repeats every 9.7 Å, the calculation gave 2.26 eV for the vacancy on B2, against α-rhombohedral B (space group R-3m). The vacancy is set against the supercell relaxed without it, which lies 0.05 eV above the undistorted crystal. The cell's net moment changed by −29.63 μB. A lone vacancy's energy in this crystal may be very different, so nothing here counts as a value. A learned potential (PET-OMat) didn't learn Am, so DFT started from the undistorted crystal. Other minima weren't looked for, and one may be lower.", "The remaining notes are on the crystal's structure and ground state.", "The magnetic order is undecided, since the lowest states are too close to rank with confidence.", "The ground state's Fermi level lies less than 0.1 eV below a gap of about 0.4 eV, with 1 hole between them for every 18 atoms. r²SCAN puts europium's filled 4f states too high, which often closes a gap, and then makes its magnetic order unreliable. In that functional the crystal's electrons nearly fill whole bands, so the real one may well be a semiconductor. r²SCAN puts the filled 5f levels of americium too high and the empty ones too low, which can close a gap, and then makes its magnetic order unreliable. Such salts are usually insulators, so the real crystal may well have a gap."]}, "run_times": {"this_property": ["Choice of a supercell: 3 s on 16 vCPUs (AMD EPYC).", "r²SCAN relaxation in a fixed cell (53 atoms, 3×3×3 k-mesh, spin-polarised, 10 steps): 72 min on 16 vCPUs (Intel Xeon).", "r²SCAN relaxation in a fixed cell, 2 runs (3×3×3 k-mesh, spin-polarised): 95 min (54 atoms, 6 steps) and 3.5 h (53 atoms, 13 steps) on 32 vCPUs (Intel Xeon).", "r²SCAN relaxation in a fixed cell, with its SCF unconverged, 2 runs (3×3×3 k-mesh, spin-polarised): 31 min (54 atoms, 7 steps) and 36 min (53 atoms) on 16 vCPUs.", "r²SCAN single point, with its SCF unconverged, 2 runs (spin-polarised): 9.1 min (54 atoms, 3×3×3 k-mesh) and 64 min (18 atoms, 576 k-points) on 16 vCPUs.", "r²SCAN single point, with its SCF unconverged, 2 runs (53 atoms, 192 k-points, spin-polarised): 1.8 to 2.4 h each on 32 vCPUs (Intel Xeon).", "r²SCAN single point, 2 runs (spin-polarised): 32 min (54 atoms, 3×3×3 k-mesh) and 48 min (18 atoms, 576 k-points) on 32 vCPUs (Intel Xeon).", "r²SCAN single point (18 atoms, 81 k-points, spin-polarised): 2.6 min on 16 vCPUs (Intel Xeon).", "r²SCAN single point, out of memory (53 atoms, 192 k-points, spin-polarised): 5 s on 32 vCPUs (Intel Xeon).", "Together these used 396 vCPU-hours.", "Its runs, timed or not, include those on the perfect crystal, but not any shared ones behind its element's energy."]}}